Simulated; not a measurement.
{"formula": "Pb2PdF6", "space_group": "Cmce", "property": "band gap", "method": {"name": "HSE06, without phonons or spin–orbit coupling, but for the values that name the coupling", "program": "dft", "known_error": "We have no test on such crystals, and in our tests on nine compounds of Pd, Pt or Ir without moments, none an oxide, fluoride or chloride, HSE06 missed the measured gap by 0.3 eV on average, either way."}, "notes": ["If this gap lies between the filled and the empty d levels of Pd, excitations within that shell can absorb light far below it.", "The change that spin–orbit coupling makes to the gap is from HSE06 made self-consistent with it.", "In our tests on five halides of Tl or Pb, HSE06's gap with the coupling was 0.4 to 1.0 eV narrower than the measured one."], "structure": {"cell": {"a": 16.734, "b": 5.92, "c": 5.906}, "sites": [["Pb", "8d", 0.3378, 0, 0], ["Pd", "4a", 0, 0, 0], ["F", "8e", 0.25, 0.2395, 0.25], ["F", "16g", 0.085, 0.1648, 0.8344]], "relaxed_in": "r²SCAN", "starting_structure": "a calculated one from the Materials Project"}, "values": {"band_gap_eV": 3.57, "gap_type": "direct", "valence_top_at": "Γ", "conduction_bottom_at": "Γ", "least_direct_gap_eV": 3.57, "band_gap_with_spin_orbit_eV": 3.44, "least_direct_gap_with_spin_orbit_eV": 3.44}, "ground_state": {"method": "r²SCAN", "program": "dft", "energy_above_hull_meV_per_atom": 0, "band_gap_eV": 1.78, "band_gap_with_spin_orbit_eV": 1.68, "magnetic_order": "none"}, "run_times": {"this_property": ["HSE06 single point with band energies (18 atoms, 36 k-points, bands at 3 k-points): 28 s on 16 vCPUs (Intel Xeon).", "HSE06 single point (18 atoms, 15 k-points): 6 s on 16 vCPUs (AMD EPYC).", "HSE06+SOC single point (18 atoms, 15 k-points): 69 s on 16 vCPUs (Intel Xeon).", "Together these used 27 vCPU-minutes."]}}